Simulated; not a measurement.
{"formula": "EuAg5In", "space_group": "Pnma", "property": "electric field gradients and quadrupole couplings", "method": {"name": "r²SCAN", "program": "dft", "known_error": "In our tests on 74 crystals, none a known magnet or with a U, 83 quadrupole couplings lay typically 10% from the measured ones, but small ones can be far off, and in four salts with nearly degenerate d orbitals Fe's Mössbauer splittings were mostly 1.6 to 3 times too large."}, "notes": ["The gradients are for atoms at rest. Vzz is the tensor's principal value of largest size. A coupling is the size of eQVzz/h, for the isotope's tabulated quadrupole moment Q (Stone, IAEA, INDC(NDS)-0833, 2021). A site's number counts its element's sites in the structure's order.", "Spin–orbit coupling is left out, which can move the gradients at and beside Eu and In. In our tests it moved some heavy elements' by next to nothing, and Bi's in Bi₂Se₃ by over half.", "We haven't compared a gradient at Eu with measurement, so the known error doesn't cover it.", "The gradients are those of the magnetic state, whose order, uneven filling of the orbitals or slight distortion can give a site a gradient or an asymmetry that the structure's symmetry forbids. Where it makes a site's atoms differ, the largest is given. An NQR line leaves out the hyperfine field of that order, which would split it.", "The remaining notes are on the crystal's structure and ground state.", "r²SCAN puts Eu's filled 4f levels too high, which narrows the gap of a compound of divalent Eu or closes it, and its volume can be 5% too small.", "r²SCAN can choose the wrong magnetic order in a metal."], "caution": "Some of these results are doubtful; see the notes after them.", "values": {"sites": {"Eu": {"Vzz_1e21_V_per_m2": 1.48, "asymmetry": 0.11, "isotope": "151Eu", "quadrupole_coupling_size_MHz": 32.3, "highest_NQR_line_MHz": 9.67}, "Ag1": {"Vzz_1e21_V_per_m2": -7.32, "asymmetry": 0.62}, "Ag2": {"Vzz_1e21_V_per_m2": -5.15, "asymmetry": 0.8}, "Ag3": {"Vzz_1e21_V_per_m2": -8.81, "asymmetry": 0.47}, "Ag4": {"Vzz_1e21_V_per_m2": -4.08, "asymmetry": 0.94}, "In": {"Vzz_1e21_V_per_m2": -5.32, "asymmetry": 0.52, "Vzz_axis": "along c (towards a neighbouring Ag)", "isotope": "115In", "quadrupole_coupling_size_MHz": 99.2, "highest_NQR_line_MHz": 16.2}}}, "structure": {"cell": {"a": 9.091, "b": 5.659, "c": 11.372}, "sites": [["Eu", "4c", 0.241, 0.25, 0.0593], ["Ag", "4c", 0.0966, 0.25, 0.5194], ["Ag", "4c", 0.1815, 0.25, 0.7596], ["Ag", "4c", 0.4304, 0.25, 0.5887], ["Ag", "8d", 0.0657, 0.0062, 0.307], ["In", "4c", 0.3537, 0.25, 0.3536]], "relaxed_in": "r²SCAN", "starting_structure": "a measured one from the Crystallography Open Database"}, "ground_state": {"method": "r²SCAN", "program": "dft", "energy_above_hull_meV_per_atom": 0, "magnetic_order": "antiferromagnetic", "kind_of_order_is_decided_in_this_method": false}, "notes_on_the_results": {"notes": ["At In, a coarser mesh of k-points changes the gradient by 8%.", "By Löwdin's projections, In's p orbital along the axis of Vzz holds 0.92 electrons, and the two across it 0.89 each on average. These counts move charge from anions to cations, so they compare only between sites with like neighbours, and to about 0.03 electron. In our tests an imbalance of under 0.2 electron followed the gradient poorly.", "At Eu, Ag1, Ag2, Ag3 and Ag4, a coarser mesh of k-points may change the gradient by up to a quarter, or by 0.04 × 10²¹ V/m² where it is small.", "Where the asymmetry is near 1, Vzz's sign and axis say little.", "The remaining notes are on the crystal's structure and ground state.", "The magnetic order is undecided, since the lowest states are too close to rank with confidence."]}, "run_times": {"this_property": ["r²SCAN single point with electric field gradients, 2 runs (28 atoms, spin-polarised): 4.0 min (96 k-points) and 7.2 min (200 k-points) on 16 vCPUs (Intel Xeon).", "r²SCAN single point (28 atoms, 144 k-points, spin-polarised): 18 min on 16 vCPUs (Intel Xeon).", "Together these used 7.9 vCPU-hours."]}}